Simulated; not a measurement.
{"formula": "NaLi2TiCl6", "space_group": "P1", "property": "orbital make-up of the electronic states", "method": {"name": "r²SCAN+U (U = 1.4 eV on Ti), with Löwdin's projections of the states", "program": "our DFT code", "known_error": "In our tests on eleven compounds of Cr to Ni, VASP's U, which acts on other orbitals than our DFT code's, gave the d states 1 to 9 points more of the valence edge, in one made the lowest empty state another band's, and moved the d states' centre up by up to 0.4 eV and the anion's p down by up to 0.6 in the five where those were compared, while another choice of orbitals often changes a share by 10 to 60% of itself."}, "notes": ["Our DFT code projects the states on free atoms' orbitals, made orthogonal by Löwdin's method, and our own script averages over energy, so counts and shares are approximate.", "A shell's centre is the mean energy of the middle 80% of its filled states, over all its element's atoms, and its marks are the means around their 10% and 90% points. Its count includes its share of the bonds, so a formally empty shell has one too.", "Energies are from the valence-band top, and states are counted down to −17 eV. A shell may have gaps between its marks, so its centre is a mean and needn't be a level. Weight in a distant band can pull a mark far out, and the centre too.", "The U lowers the filled states of the shell that it acts on and raises the empty ones, so these figures depend on its size.", "The shares of the highest filled and the lowest empty state are means over any states that are degenerate with them. Those within 0.3 eV can differ, since a flatter band nearby can outweigh that state.", "The rest of the states lies in shells that aren't named, such as most elements' outer s, or in no orbital, as between the atoms. Most metals' empty p shells aren't projected on, so their neighbours' counts and shares take in part of that weight.", "The remaining notes are on the crystal's structure and ground state.", "In our tests on five chlorides and bromides, the gap in r²SCAN with a U was up to 1.5 eV too narrow.", "r²SCAN+U can choose the wrong magnetic order, or give one to a crystal that really has none.", "A U can give moments to a compound with one d electron that really has none, as it does the metal SrVO₃, and VO₂, whose ions really pair.", "With a U, an order of the d orbitals can distort a crystal far more than it really does."], "caution": "The crystal's structure or ground state is in some doubt; see the notes after the results.", "values": {"filled_shells": {"Ti 3d": {"electrons_per_atom": 2.4, "centre_eV": -2.53, "lower_mark_eV": null, "upper_mark_eV": -0.1}, "Cl 3p": {"electrons_per_atom": 5.6, "centre_eV": -2.98, "lower_mark_eV": -4.3, "upper_mark_eV": -1.9}}, "shares_within_0.3_eV_of_the_valence_band_top_percent": {"Ti 3d": 77, "Cl 3p": 21, "the rest": 2}, "shares_within_0.3_eV_of_the_conduction_band_bottom_percent": {"Ti 3d": 88, "Cl 3p": 10, "the rest": 2}, "shares_of_the_highest_filled_state_percent": {"Ti 3d": 73, "Cl 3p": 25, "the rest": 1}, "shares_of_the_lowest_empty_state_percent": {"Ti 3d": 87, "Cl 3p": 9, "the rest": 4}, "other_spins_edge_below_the_valence_band_top_eV": 1.71, "other_spins_edge_above_the_conduction_band_bottom_eV": 0.65, "top_and_bottom_have_opposite_spins": false}, "structure": {"cell": {"a": 6.394, "b": 6.428, "c": 6.994, "alpha": 90.49, "beta": 116.89, "gamma": 119.6}, "sites": [["Na", "1a", 0, 0, 0], ["Li", "1a", 0.5906, 0.2942, 0.8907], ["Li", "1a", 0.6173, 0.815, 0.4207], ["Ti", "1a", 0.9829, 0.4912, 0.4696], ["Cl", "1a", 0.1193, 0.2405, 0.6906], ["Cl", "1a", 0.1267, 0.4341, 0.2168], ["Cl", "1a", 0.4567, 0.8854, 0.69], ["Cl", "1a", 0.5252, 0.0967, 0.213], ["Cl", "1a", 0.789, 0.6933, 0.2156], ["Cl", "1a", 0.814, 0.5715, 0.6925]], "relaxed_in": "r²SCAN+U (U = 1.4 eV on Ti)", "starting_structure": "a calculated one from the Alexandria database"}, "ground_state": {"method": "r²SCAN+U", "program": "our DFT code", "energy_above_hull_meV_per_atom": 11, "magnetic_order": "ferromagnetic", "kind_of_order_is_decided_in_this_method": false}, "notes_on_the_results": {"notes": ["Part of Ti 3d lies far down, among the s bands, which pull its lower mark down to −7.1 eV, so that isn't given as a value.", "The remaining notes are on the crystal's structure and ground state.", "The crystal's relaxation began in space group R3 with 10 atoms in the primitive cell, and didn't keep that symmetry.", "The magnetic order is undecided, since the lowest states are too close to rank with confidence.", "The gap depends on the order: in r²SCAN+U and on the same k-points, another state, with opposed spins and no net moment, has a gap that is 0.12 eV wider.", "The electrons with a U may settle in several states, and this is the lowest that a search found in this cell."]}, "run_times": {"this_property": ["Our DFT code, r²SCAN+U single point with density of states (10 atoms, 150 k-points, 1,320-point k-mesh for the density of states, spin-polarised): 3.1 min on 16 vCPUs (Intel Xeon)."]}}